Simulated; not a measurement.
{"subject": "Diffusion of one Ga adatom on Mo(211)", "series": ["Adatoms on Mo(211), in which the adatom changes", "Ga adatoms on metals' bcc (211) faces, in which the substrate's metal changes"], "substrate": "The cell has Mo₈₄ and one adatom, in 10.89 × 13.34 Å at 90°, and is 23.2 Å high. It was cut from the bcc crystal (a = 3.143 Å in r²SCAN+rVV10), with close-packed rows along x, and its lowest 36 atoms are held. The clean slab was relaxed in each semilocal method, also from one random shake, which found nothing lower by over 0.02 eV. No other reconstruction was tried, whatever the real face does.", "method": {"r²SCAN+rVV10": "Plane-wave PAW in the DFT code, with a cutoff of 450 eV (the middle of a smooth one), 3 × 3 k-points centred on Γ, Gaussian smearing of 0.15 eV extrapolated to zero, and a dipole correction. Spin is collinear, with a free moment. Each site and saddle is converged to 0.03 eV/Å on DFT's own forces, and each saddle's DFT curvature along its path is negative or nearly zero, unless a doubt says otherwise. Forces had an SCF tolerance of 1e-6 eV an atom, which is looser than the default. Each energy had the default, and the program's search for lower electronic states. In a magnetic slab that search keeps the order of the slab's moments.", "PBEsol": "Converged in the same way at its own lattice constant (-0.4%), with a cutoff of 420 eV. Its points began at r²SCAN+rVV10's, and it had no search of its own for other sites or paths.", "RPBE": "Converged in the same way at its own lattice constant (+1.0%), with a cutoff of 420 eV. Its points began at r²SCAN+rVV10's, and it had no search of its own for other sites or paths.", "search": "The learned potential PET-MAD-S v1.6.0, corrected to this case's 28 r²SCAN+rVV10 points, proposed the structures. From 9 unlike places it found 1 site and traced 2 paths between sites, and 2 exchanges with one surface atom, of which DFT followed the lowest if it came within about 0.6 eV of the hops. Every energy here is DFT's, but which sites a saddle joins, and the stability of each point in other directions, rest on that corrected potential.", "left_out": "The energies have no zero-point or thermal part, and no spin–orbit coupling. The cell is neutral, and the surface has no defects but those named."}, "known_errors": ["Against 87 measured barriers on flat faces, mostly of metals, r²SCAN+rVV10's median error is 26% (0.08 eV), more often too high than too low, which misses our mark of 20%. Between cases that share an adatom or a substrate and differ by over 0.1 eV, it has the right order in 169 of 186 pairs, with a mean error of 47% of the mean difference. The measurements have errors too, and those of different laboratories sometimes differ severalfold. On the 67 that all three have, the median errors are 25% in r²SCAN+rVV10, 26% in PBEsol and 19% in RPBE.", "Against 26 measured adsorption energies of metal atoms, nearly all on metals, r²SCAN+rVV10's median error is 26% (0.53 eV; always guessing the measured median gives 15%), and it binds too strongly in 21. That misses our mark of 10%.", "A harder search from other starts, begun on another potential, was made for 24 random cases of this sort. It changed none of 31 barriers by over 0.03 eV, and 2 more had a value in only one of the searches. Rearranged structures are only met by chance, and it met one over 0.1 eV below the usual search's lowest in 1 of those cases. In one its lowest site was 1.6 eV (20%) higher.", "In 15 random cases on flat metals, two more layers with a finer k-mesh and more vacuum changed barriers by a mean of 0.01 eV (2% of their mean size) and at most 0.03 eV, and adsorption energies by a mean of 0.04 eV (1% or less of their mean size) and at most 0.14 eV. In 1 case the larger cell gave no barrier. In one more the two cells' lowest sites were unlike structures, 2.8 eV apart.", "In 11 random cases on flat metals, a wider cell changed barriers by a mean of 0.01 eV (3% of their mean size) and at most 0.07 eV, and adsorption energies by a mean of 0.04 eV (1% of their mean size) and at most 0.11 eV. In one more the two cells' lowest sites were unlike structures, 1.1 eV apart."], "meanings": "An adsorption energy is from the clean slab and the free atom, and is negative where the atom binds. A barrier for hopping is the highest saddle on the lowest route that was found from the adatom's lowest site to a copy of it, less that site's energy. A structure counts as rearranged, and not as a site, if an atom of the slab has left its place, or if the adatom lies over 2 Å below where it would touch the slab from above (by covalent radii). In an exchange the adatom takes a surface atom's place, and that atom becomes the adatom. Its barrier also counts from the lowest site.", "doubts": ["Some of these results are doubtful; see the notes after them."], "energies_eV": {"barrier for hopping, in the easiest direction": {"r²SCAN+rVV10": 0.405, "PBEsol": 0.379, "RPBE": 0.319}, "barrier for hopping, in any other direction": {"r²SCAN+rVV10": 1.594, "PBEsol": 1.543, "RPBE": 1.279}, "barrier for exchange with a surface atom": {"r²SCAN+rVV10": 1.726, "PBEsol": 1.644, "RPBE": 1.529}, "adsorption energy": {"r²SCAN+rVV10": -4.389, "PBEsol": -4.392, "RPBE": -3.475}}, "agreement_between_methods": ["The barrier for hopping spans 0.086 eV among these 3 methods, or 23% of their mean size.", "The adsorption energy spans 0.917 eV among these 3 methods, or 22% of their mean size.", "Of the easiest hop and exchange, the easiest hop is lower in r²SCAN+rVV10, PBEsol and RPBE.", "They agree on the sign of each energy that more than one of them gives."], "rates_per_second": {"about": "At 25, 100, 250 and 400 °C, for crossing one copy of that saddle from the site that its barrier counts from, by transition-state theory with no tunnelling or recrossing. Every method takes r²SCAN+rVV10's prefactors, which treat the adatom alone, on a held slab, as a quantum harmonic oscillator. The prefactors haven't been checked against measurements, and an error of 0.1 eV in a barrier changes a rate 49-fold at 25 °C and 5.6-fold at 400 °C.", "hopping, in the easiest direction": {"prefactor": "2.7e12, 2.7e12, 2.7e12, 2.7e12 (from vibrations of 2.6, 4.1 and 5.1 THz at the site, and 4.2 and 4.9 THz across the saddle)", "r²SCAN+rVV10": "3.9e5, 9.1e6, 3.4e8, 2.5e9", "PBEsol": "1.1e6, 2.1e7, 6.0e8, 3.9e9", "RPBE": "1.1e7, 1.3e8, 2.3e9, 1.1e10", "fastest_over_slowest": "28, 15, 6.7, 4.4"}, "hopping, in any other direction": {"prefactor": "5.5e12, 5.4e12, 5.4e12, 5.4e12 (from vibrations of 2.6, 4.1 and 5.1 THz at the site, and 2.4 and 4.4 THz across the saddle)", "r²SCAN+rVV10": "6.2e-15, 1.6e-9, 2.4e-3, 6.2e0", "PBEsol": "4.5e-14, 7.9e-9, 7.4e-3, 1.5e1", "RPBE": "1.3e-9, 2.9e-5, 2.6e0, 1.4e3", "fastest_over_slowest": "2.1e5, 1.8e4, 1.1e3, 2.3e2"}, "exchange with a surface atom": {"prefactor": "2.7e12, 2.7e12, 2.7e12, 2.7e12 (assumed to be that for hopping in the easiest direction, so these rates may be tenfold off or more)", "r²SCAN+rVV10": "1.8e-17, 1.3e-11, 6.3e-5, 3.2e-1", "PBEsol": "4.4e-16, 1.7e-10, 3.9e-4, 1.3e0", "RPBE": "3.9e-14, 6.0e-9, 5.0e-3, 9.6e0", "fastest_over_slowest": "2.1e3, 4.6e2, 79, 30"}}, "routes_in_r²SCAN+rVV10": {"barrier for hopping, in the easiest direction": "The route runs along the close-packed rows. On the corrected potential the route has 1 move, of 2.7 Å, and advances by (-2.7, 0.0) Å.", "barrier for hopping, in any other direction": "The route runs across the close-packed rows. On the corrected potential the route has 1 move, of 4.5 Å, and advances by (0.0, 4.5) Å.", "barrier for exchange with a surface atom": "On the corrected potential the Mo atom that is pushed out ends 5.1 Å from where the adatom was, across the close-packed rows."}, "sites_and_saddles_in_r²SCAN+rVV10": {"lowest site": {"nearest_neighbours_A": "1 Mo at 2.59, 2 Mo at 2.69, 1 Mo at 2.94, 2 Mo at 3.04", "height_over_the_clean_slab's_outermost_atom_A": 1.22, "most_displaced_atom_of_the_slab": "Mo, by 0.12 Å", "adatom's_Bader_charge_e": -0.28, "adatom's_Hirshfeld_moment_muB": 0.01, "cell's_moment_muB": 0.45, "change_in_the_work_function_eV": 0.13, "atoms_around_the_adatom_A": "Ga 0.00 0.00 0.00; Mo 0.93 0.00 -2.42; Mo -0.91 -2.23 -1.19; Mo -0.91 2.23 -1.19; Mo -1.85 0.00 -2.28; Mo 1.78 2.16 -1.19; Mo 1.78 -2.16 -1.19"}, "saddle of the hop in the easiest direction": {"energy_over_the_lowest_site_eV": 0.405, "nearest_neighbours_A": "1 Mo at 2.64, 2 Mo at 2.65", "height_over_the_clean_slab's_outermost_atom_A": 1.39, "most_displaced_atom_of_the_slab": "Mo, by 0.11 Å", "adatom's_Bader_charge_e": -0.16, "adatom's_Hirshfeld_moment_muB": 0.0, "cell's_moment_muB": 0.35, "change_in_the_work_function_eV": 0.14, "adatom's_rough_share_of_the_motion_along_the_path": 0.96, "atoms_around_the_adatom_A": "Ga 0.00 0.00 0.00; Mo -0.52 0.00 -2.59; Mo 0.40 2.24 -1.36; Mo 0.40 -2.24 -1.36; Mo 2.20 0.00 -2.47; Mo -2.24 2.19 -1.35; Mo -2.24 -2.19 -1.35; Mo -3.23 0.00 -2.49; Mo 3.13 -2.22 -1.38; Mo 3.13 2.22 -1.38"}, "saddle of the hop in another direction": {"energy_over_the_lowest_site_eV": 1.594, "nearest_neighbours_A": "1 Mo at 2.61, 1 Mo at 2.63", "height_over_the_clean_slab's_outermost_atom_A": 2.21, "most_displaced_atom_of_the_slab": "Mo, by 0.06 Å", "adatom's_Bader_charge_e": -0.03, "adatom's_Hirshfeld_moment_muB": 0.25, "cell's_moment_muB": 0.65, "change_in_the_work_function_eV": 0.08, "adatom's_rough_share_of_the_motion_along_the_path": 0.99, "atoms_around_the_adatom_A": "Ga 0.00 0.00 0.00; Mo -1.40 0.00 -2.21; Mo 1.42 0.00 -2.21; Mo 0.41 -2.21 -3.30; Mo 0.41 2.22 -3.30; Mo -2.32 -2.23 -3.30; Mo -2.32 2.23 -3.30; Mo 4.08 0.00 -2.18; Mo -0.53 0.00 -4.60; Mo -4.08 0.00 -2.18"}, "saddle of the exchange": {"energy_over_the_lowest_site_eV": 1.726, "nearest_neighbours_A": "1 Mo at 2.59, 1 Mo at 2.64, 1 Mo at 2.65, 1 Mo at 2.89, 1 Mo at 3.06", "height_over_the_clean_slab's_outermost_atom_A": 0.94, "most_displaced_atom_of_the_slab": "Mo, by 1.23 Å, with its neighbours 1 Mo at 2.42, 1 Mo at 2.45, 1 Mo at 2.64 Å", "adatom's_Bader_charge_e": -0.3, "adatom's_Hirshfeld_moment_muB": 0.01, "cell's_moment_muB": 0.69, "change_in_the_work_function_eV": 0.02, "adatom's_rough_share_of_the_motion_along_the_path": 0.32, "atoms_around_the_adatom_A": "Ga 0.00 0.00 0.00; Mo -1.32 0.79 -2.08; Mo 0.07 -2.59 -0.51; Mo 1.49 0.72 -2.07; Mo 2.39 -1.39 -0.86; Mo -0.29 2.90 -0.92; Mo -2.88 -1.48 -0.97; Mo 0.51 -1.53 -3.23; Mo 2.41 2.92 -0.93"}, "end of the exchange": {"nearest_neighbours_A": "1 Mo at 2.72, 1 Mo at 2.74, 2 Mo at 2.76, 1 Mo at 2.80, 1 Mo at 2.93, 1 Mo at 3.01, 1 Mo at 3.05, 1 Mo at 3.18", "height_over_the_clean_slab's_outermost_atom_A": 0.18, "most_displaced_atom_of_the_slab": "Mo, by 2.94 Å, with its neighbours 1 Mo at 2.34, 1 Mo at 2.59, 1 Mo at 2.64 Å", "place": "in the place of the atom that it pushed out", "adatom's_Bader_charge_e": -0.25, "adatom's_Hirshfeld_moment_muB": 0.0, "cell's_moment_muB": 0.28, "change_in_the_work_function_eV": -0.05, "atoms_around_the_adatom_A": "Ga 0.00 0.00 0.00; Mo 0.80 -0.03 -2.60; Mo 2.73 -0.01 -0.19; Mo -1.04 2.22 -1.26; Mo -2.75 -0.06 -0.16; Mo -0.98 -2.25 -1.36; Mo -1.72 -2.20 0.87; Mo 1.69 2.16 -1.25; Mo 1.73 -2.19 -1.24; Mo -1.92 -0.01 -2.54"}}, "clean_surface": {"work_function_eV": {"r²SCAN+rVV10": 4.17, "PBEsol": 4.17, "RPBE": 3.91}, "top_layer's_d_band_centre_from_the_Fermi_level_eV": {"r²SCAN+rVV10": {"Mo": -0.21}}, "largest_Hirshfeld_moment_of_an_atom_muB": {"r²SCAN+rVV10": 0.22, "PBEsol": 0.0, "RPBE": 0.0}}, "free_atom": {"moment_muB": {"r²SCAN+rVV10": 1.0, "PBEsol": 1.0, "RPBE": 1.0}}, "notes_on_the_results": {"doubts": ["For the saddle of the hop in another direction, the program warned in r²SCAN+rVV10 that it couldn't confirm the electronic state as the lowest.", "The clean slab is magnetic in r²SCAN+rVV10 (up to 0.22 μB on an atom), but not in PBEsol and RPBE. That magnetism may be an error of the functional, which its values then carry."]}, "run_times": ["r²SCAN+rVV10 relaxation of a bulk metal in the DFT code (1 atoms): 9 s on 8 vCPUs (AMD EPYC).", "r²SCAN+rVV10 relaxation of a clean slab (84 atoms): 2,131 s on 16 vCPUs (AMD EPYC).", "search for sites and paths on the learned potential PET-MAD-S v1.6.0 (85 atoms): 464 s on 8 vCPUs (AMD EPYC).", "r²SCAN+rVV10 single points that steer the search in the DFT code, 3 runs (85 atoms): 12 to 39 s each on one H100.", "search for sites and paths on the learned potential PET-MAD-S v1.6.0, corrected to the DFT points so far, 3 runs (85 atoms): 152 to 407 s each on 8 vCPUs (AMD EPYC, Intel Xeon).", "r²SCAN+rVV10 points that settle a minimum, and its search for lower states, in the DFT code, 3 runs (85 atoms): 127 to 164 s each on one H100.", "r²SCAN+rVV10 points that settle a saddle, and its search for lower states, in the DFT code, 3 runs (85 atoms): 121 to 245 s each on one H100.", "r²SCAN+rVV10 single point of a clean slab, with the search for lower states, in the DFT code (84 atoms): 2,612 s on 16 vCPUs (AMD EPYC).", "r²SCAN+rVV10 states of a free atom in the DFT code (1 atoms): 423 s on 8 vCPUs (Intel Xeon).", "r²SCAN+rVV10 single points for the adatom's vibrations in the DFT code, 3 runs (85 atoms): 57 to 66 s each on one H100.", "PBEsol relaxation of a bulk metal in the DFT code (1 atoms): 7 s on 8 vCPUs (AMD EPYC).", "PBEsol relaxation of a clean slab, 2 runs (84 atoms): 53 to 301 s each on 16 vCPUs (AMD EPYC).", "PBEsol single point of a clean slab, with the search for lower states, in the DFT code (84 atoms): 290 s on 16 vCPUs (AMD EPYC).", "PBEsol states of a free atom in the DFT code (1 atoms): 41 s on 8 vCPUs (AMD EPYC).", "PBEsol points that settle a minimum, and its search for lower states, in the DFT code (85 atoms): 58 s on one H100.", "PBEsol points that settle a saddle, and its search for lower states, in the DFT code, 3 runs (85 atoms): 39 to 61 s each on one H100.", "RPBE relaxation of a bulk metal in the DFT code (1 atoms): 7 s on 8 vCPUs (AMD EPYC).", "RPBE relaxation of a clean slab, 2 runs (84 atoms): 43 to 375 s each on 16 vCPUs (AMD EPYC).", "RPBE single point of a clean slab, with the search for lower states, in the DFT code (84 atoms): 322 s on 16 vCPUs (AMD EPYC).", "RPBE states of a free atom in the DFT code (1 atoms): 42 s on 8 vCPUs (AMD EPYC).", "RPBE points that settle a minimum, and its search for lower states, in the DFT code (85 atoms): 51 s on one H100.", "RPBE points that settle a saddle, and its search for lower states, in the DFT code, 3 runs (85 atoms): 46 to 62 s each on one H100."]}